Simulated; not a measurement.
{"property": "migration barrier of a dopant or an impurity", "host": "La2O3", "host_structure": "hexagonal", "guest": "Fe", "defect": "interstitial Fe", "charge": 3, "unpaired_electrons": 5, "choice_of_charge": "A rough first look in r²SCAN tried the charges +3, +2, +1 and 0. This one was taken as the lowest of those over part of the gap. It needn't be the stable one at a given Fermi level.", "definition": "The highest point of the lowest path that was found on which the guest can travel without end in at least one direction, counted from the defect's lowest form (a form is a relaxed local minimum), at a fixed charge and spin. As for diffusion in equilibrium, the path needn't pass through that form, though a guest that starts there has to get out of it first. The guest may take a host atom's site while that atom stays beside it (within 3.3 Å for the lowest form, unless the path has a lower one, and about 4.7 Å on the way, or 0.3 Å more in the larger cell). It leaves out the energy to form the defect, and any trapping at others.", "method": "Plane-wave PAW DFT in our DFT code, on the host's r²SCAN lattice, with the supercell fixed and all atoms free. Forms were relaxed from many starts and joined by climbing-image elastic bands, in r²SCAN at 420 eV, in 90 sites with one mean-value k-point. The search then went on from its low forms and hops in 240 sites with the Γ point. In all it took 239 relaxations and 143 bands in r²SCAN. r²SCAN's barrier is from single points on the deciding structures, at 520 eV with one mean-value k-point. HSE06's adds to each of those the change from r²SCAN to HSE06 in the 90-site cell, where both relaxed the forms and the bands. HSE06 had no search of its own. The number of unpaired electrons was held, and a path on which it changes could be lower. A charged cell has a uniform background, and no correction, which would nearly cancel in a barrier. There is no zero-point, thermal, spin–orbit or added dispersion term.", "known_errors": "Against measured barriers of interstitials, r²SCAN missed 13 in covalent semiconductors, mostly silicon, by 0.11 eV on average (at worst 0.75 too low); 5 of H, Li and He in TiO₂, SnO₂ and In₂O₃ by 0.42 eV on average (at worst 1.15 too low); and 10 loosely measured ones, most in nitrides, by 0.43 eV on average (at worst 1.15 too low). HSE06 did about as well. None was of a halogen or in HfO₂, ZrO₂ or Al₂O₃, and a measured barrier can include trapping or be along a harder direction. The search can miss a lower form or path. A second one, with other random starts and twice the effort, moved 3 of 97 barriers by over 0.1 eV. VASP, on the same structures, came within 0.02 eV of 18 r²SCAN barriers of closed-shell defects in hosts with a gap, on average, and 0.11 at worst.", "doubts": ["Some of these results are doubtful; see the notes after them."], "migration_barrier_eV": {"r2SCAN": 0.94, "HSE06": 1.01}, "r2SCAN_barrier_is_for_travel": "within the (0 0 1) plane", "directions": {"about": "These are r²SCAN's as relaxed, and those by extent count from form A. Directions and planes are in the conventional cell, and stand for their equivalents, which together may span more dimensions than one path does. All but the lowest had a lighter search, and so are upper bounds.", "r2SCAN_barriers_by_extent_of_travel_eV": {"within the (0 0 1) plane": 0.94, "in all three dimensions": 2.42}}, "path": {"about": "Structures and energies here are r²SCAN's as relaxed, before the final single points, and energies count from form A. A letter stands for all of a form's copies by symmetry, and a hop may be taken either way. Up to five of the lowest forms are listed, with those on the path. Other atoms than those named may lie well off their sites.", "forms": {"A": {"r2SCAN_energy_eV": 0.0, "is": "Fe 0.9 Å from a site of O, with a displaced O atom 1.8 Å from it. Nearest to the guest are 4 O at 1.81 to 1.89 Å."}, "B": {"r2SCAN_energy_eV": 0.06, "is": "Fe between the sites. Nearest to the guest are 4 O at 1.86 to 1.91 Å."}, "C": {"r2SCAN_energy_eV": 0.27, "is": "Fe between the sites. Nearest to the guest are 4 O at 1.87 to 1.89 Å."}, "D": {"r2SCAN_energy_eV": 0.45, "is": "Fe between the sites. Nearest to the guest are 4 O at 1.90 to 1.95 Å."}, "E": {"r2SCAN_energy_eV": 0.88, "is": "Fe between the sites. Nearest to the guest are 4 O at 1.82 to 1.88 Å."}}, "hops": [{"hop": 1, "between": ["B", "A"], "largest_moves": "Fe by 1.6 Å", "r2SCAN_energies_along_it_eV": [0.06, 0.11, 0.36, 0.57, 0.94, 0.63, 0.1, 0.0], "is_the_highest": true}], "a_sequence_of_hops_that_repeats": [1, 1], "at_the_highest_saddle": "Nearest to the guest are 3 O at 1.79 to 1.81 Å."}, "other_spins_with_energies_over_this_lowest_form": [{"unpaired_electrons": 3, "lowest_form_eV": {"r2SCAN_in_the_smaller_cell": 0.35}, "top_of_its_path_eV": {"r2SCAN_in_the_smaller_cell": 1.52}}], "r2SCAN_as_relaxed_by_sites_in_the_supercell_eV": {"90": 1.04, "240": 0.94}, "structures": {"about": "The cells are the host's r²SCAN ones. The atoms are those within 4.5 Å of the guest, in Å from it, as r²SCAN relaxed them. The saddle needn't lie beside the lowest form.", "space_group": "P-3m1 (164)", "conventional_cell_ang": [[3.936, 0.0, 0.0], [-1.968, 3.408, 0.0], [0.0, 0.0, 6.124]], "supercell_ang": [[15.743, 0.0, 0.0], [-7.872, 13.634, 0.0], [0.0, 0.0, 18.372]], "lowest_form": ["Fe 0.00 0.00 0.00", "O 0.00 0.00 -1.81", "O -1.52 0.87 0.70", "O 0.00 -1.75 0.70", "O 1.52 0.87 0.70", "La 0.00 0.00 2.64", "La -2.15 1.24 -1.85", "La 2.15 1.24 -1.85", "La 0.00 -2.48 -1.85", "O 0.00 2.33 3.12", "O -2.02 -1.16 3.12", "O 2.01 -1.16 3.12", "O 2.01 3.34 -0.89", "O 3.90 0.07 -0.89", "O -1.89 -3.41 -0.89", "O 1.89 -3.41 -0.89", "O -2.01 3.34 -0.89", "O -3.90 0.07 -0.89", "O 0.00 2.55 -3.15", "O -2.21 -1.27 -3.15", "O 2.21 -1.28 -3.15", "La 3.88 -0.01 1.53", "La 1.94 -3.36 1.53", "La 1.93 3.36 1.53", "La -1.93 3.36 1.53", "La -1.95 -3.36 1.53", "La -3.88 -0.01 1.53"], "highest_saddle": ["Fe 0.00 0.00 0.00", "O 0.00 0.66 1.66", "O 1.59 -0.10 -0.84", "O -1.59 -0.10 -0.84", "La 0.00 1.05 -2.55", "O 0.00 2.72 -0.87", "La 2.27 -0.34 1.92", "La -2.27 -0.34 1.92", "O 1.99 -2.42 0.85", "O -1.99 -2.42 0.85", "O 0.00 -1.43 -3.18", "La 0.00 3.15 1.56", "La 1.96 -2.54 -1.62", "La -1.96 -2.54 -1.62", "O 0.00 -1.74 3.19", "O 0.00 -3.63 -0.91", "La 0.00 -3.65 1.54", "O 3.93 0.78 0.83", "O -3.93 0.78 0.83", "O 2.17 2.05 3.04", "O -2.17 2.05 3.04", "O -2.06 2.05 -3.15", "O 2.05 2.05 -3.15", "La 3.93 0.86 -1.60", "La -3.93 0.86 -1.60"]}, "notes_on_the_results": {"doubts": ["The lowest form's or the saddle's largest moves, in the smaller cell and then in HSE06, add up to over 0.8 Å, so HSE06's value is less sure."]}, "warnings_in_any_run_including_those_set_aside": {"cutoff_below_recommended": "The cutoff of 420 eV is below the recommended 500 eV.", "changed_orbitals": "An atom's p, d or f electrons moved to other orbitals or atoms between two SCF runs.", "changed_spin": "The magnetic moment of an atom or the cell changed by 0.7 Bohr magnetons between two SCF runs.", "neb_end_point": "The last end point has a residual force of 0.62 eV/Å, so the barrier from this end point is underestimated.", "neb_electronic_states": "The barrier may be based on energies from two different electronic states."}, "run_times": ["a first look at one charge, with several r²SCAN relaxations side by side, in our DFT code (91 atoms): 1,243 s on 16 vCPUs (AMD EPYC).", "a stretch of the search, which is many r²SCAN relaxations and elastic bands, in our DFT code, 14 runs (91 to 241 atoms): 970 to 7,648 s each on 16 vCPUs (AMD EPYC).", "r²SCAN single point, in our DFT code, 6 runs (91 atoms): 30 to 63 s each on 16 vCPUs (AMD EPYC).", "a stretch of the search, which is many r²SCAN relaxations and elastic bands, in our DFT code, 2 runs (241 atoms): 814 to 6,082 s each on 32 vCPUs (AMD EPYC).", "r²SCAN single point, at the higher cutoff and on the finer mesh, in our DFT code, 3 runs (241 atoms): 203 to 347 s each on 16 vCPUs (AMD EPYC).", "relaxations in r²SCAN and then in HSE06, in our DFT code, 2 runs (91 atoms): 259 to 298 s each on 16 vCPUs (AMD EPYC).", "elastic bands in r²SCAN and then in HSE06, with their ends' relaxations, in our DFT code (91 atoms): 1,543 s on 16 vCPUs (AMD EPYC).", "HSE06 single point, in our DFT code (91 atoms): 160 s on 16 vCPUs (AMD EPYC)."]}